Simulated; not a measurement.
{"formula": "Rh2CuZn", "space_group": "P4/mmm", "property": "electric field gradients and quadrupole couplings", "method": {"name": "r²SCAN", "program": "dft", "known_error": "In our tests on 74 crystals, none a known magnet or with a U, 83 quadrupole couplings lay typically 10% from the measured ones, but small ones can be far off, and in four salts with nearly degenerate d orbitals Fe's Mössbauer splittings were mostly 1.6 to 3 times too large."}, "notes": ["The gradients are for atoms at rest. Vzz is the tensor's principal value of largest size. A coupling is the size of eQVzz/h, for the isotope's tabulated quadrupole moment Q (Stone, IAEA, INDC(NDS)-0833, 2021).", "The gradients are those of the magnetic state, whose order, uneven filling of the orbitals or slight distortion can give a site a gradient or an asymmetry that the structure's symmetry forbids. Where it makes a site's atoms differ, the largest is given. An NQR line leaves out the hyperfine field of that order, which would split it."], "caution": "Some of these results are doubtful; see the notes after them.", "values": {"sites": {"Rh": {"Vzz_1e21_V_per_m2": -2.87, "asymmetry": 0.36}, "Cu": {"Vzz_1e21_V_per_m2": -0.07, "asymmetry": 0.0, "Vzz_axis": "along c", "isotope": "63Cu", "quadrupole_coupling_size_MHz": 0.366, "highest_NQR_line_MHz": 0.183}, "Zn": {"Vzz_1e21_V_per_m2": -0.04}}}, "structure": {"cell": {"a": 4.183, "c": 2.978}, "sites": [["Rh", "2e", 0, 0.5, 0.5], ["Cu", "1a", 0, 0, 0], ["Zn", "1c", 0.5, 0.5, 0]], "relaxed_in": "r²SCAN", "starting_structure": "a calculated one from the Open Quantum Materials Database"}, "ground_state": {"method": "r²SCAN", "program": "dft", "energy_above_hull_meV_per_atom": 67, "magnetic_order": "ferromagnetic"}, "notes_on_the_results": {"notes": ["By Löwdin's projections, Cu's d orbitals hold 9.64 electrons, and dxy + dx²−y² − (dxz + dyz)/2 − dz² is −0.01, with z along the axis of Vzz. These counts move charge from anions to cations, so they compare only between sites with like neighbours, and to about 0.03 electron. A positive imbalance makes Vzz more positive, but uneven p orbitals, which aren't counted, often outweigh it.", "At Rh and Zn, a coarser mesh of k-points may change the gradient by up to a quarter, or by 0.04 × 10²¹ V/m² where it is small.", "At Zn the asymmetry comes out as 0.00, and 67Zn's coupling and highest NQR line as 0.109 and 0.033 MHz. Only Vzz is given as a value, and it shows only that the gradient is near zero, since in a metal so small a one may be mostly the k-mesh's noise.", "The remaining notes are on the crystal's structure and ground state.", "DFT often gives a metal weak moments that the real one lacks, so this one's may not be real.", "The ground state leaves out spin–orbit coupling, which is strong on Rh, and can change or remove the moments, and with them the order and any gap."]}, "run_times": {"this_property": ["r²SCAN single point with electric field gradients, 2 runs (4 atoms, spin-polarised): 18 s (7,448 k-points) and 42 s (18,772 k-points) on 16 vCPUs (AMD EPYC).", "r²SCAN single point (4 atoms, 3,872 k-points, spin-polarised): 82 s on 4 vCPUs (Intel Xeon).", "Together these used 21 vCPU-minutes."]}}